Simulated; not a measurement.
{"subject": "Segregation of Sc to the coincidence interface of Cu(111) with Al-terminated α-Al2O3(0001)", "series": ["Guests at the coincidence interface of Cu(111) with Al-terminated α-Al2O3(0001), in which the guest changes", "Sc at the interfaces of Cu (fcc), in which the other material or the faces that meet changes"], "method": "Plane-wave PAW r²SCAN, at a cutoff of 540 eV, with no spin–orbit coupling, zero-point energy or entropy. The periodic cell has 175 sites and one guest for every 0.72 nm² of the interface, 9.1 Å from its images. Its size is fixed, and its second interface, whose atoms are held, is 15.0 Å away across the Cu. The learned potential PET-MAD proposed forms at the interface from 23 starts. r²SCAN relaxed 6 of those forms, mostly the likeliest to be lowest. The perfect crystal, in a cell of 108 sites, was searched likewise. The starts had the guest both on sites and in holes, and an atom that it replaces goes to the perfect crystal. A guest beside a vacancy wasn't tried, and a large one may lie lower there. Nor was it tried on the sites of the Al2O3 or inside that, where it may lie lower. Relaxations ran to 0.015 eV/Å, looser than the program's default, on 6 k-points with a Gaussian smearing of 0.25 eV. Each energy is a single point on 33 k-points, at a smearing of 0.15 eV, with a search for lower electronic states, extrapolated to no smearing. In those the program solves a few k-points and interpolates to the rest, which isn't its default, and the search's trials take a coarser mesh. The other cells' meshes are about as dense. The other methods are such single points on r²SCAN's lowest structures, scaled to their own volume of Cu: PBEsol (510 eV, lengths × 0.9964) and RPBE (510 eV, lengths × 1.0269). Neighbours are an element's atoms up to 1.25 times as far as its nearest. A segregation energy is a form's energy less that of the guest's lowest form in the perfect crystal, so a negative one means that the interface binds it. Whether the guest would dissolve or precipitate isn't tested.", "known_errors": "In our tests on 6 cases at interfaces, twice the area moved the lowest segregation energy by 0.04 eV on average (8% of the mean size, and at most 0.11 eV), and the change in the work of separation by 0.07 eV on average (8% of the mean size, and at most 0.18 eV). Harder searches on other potentials found a form over 0.05 eV lower, in the bulk or at the interface, in none of 20 random cases, and on the faces in 4 of 20. None of those tests had a compound wire or SiO2. ", "lab_check": "Too few measurements could be compared to pass or fail our segregation energies at interfaces. Against the only one, a loosely measured enthalpy at Al's interface with Al₂O₃, r²SCAN bound the guest too weakly, by 57% of the measured size.", "clean_interface": {"method": "r²SCAN", "surface_cells_of_wire_and_partner": [13, 4], "angle_between_their_shortest_lattice_vectors_deg": 13.9, "wire_strain_percent": 0, "partner_principal_strains_percent": [-4.2, -4.2], "wire_thickness_A": 15.0, "partner_thickness_A": 10.1, "wire_atoms_in_a_full_layer": 13, "wire_atoms_added_at_the_interface": 4, "wires_outer_layers": [{"atoms": 4, "spacing_from_the_partners_first_layer_A": 0.79}, {"atoms": 13, "spacing_from_the_partners_first_layer_A": 2.64}], "pairs_across_the_interface": {"Cu-Al": {"shortest_A": 2.63, "within_3.04_A": {"pairs_per_nm2": 30.6, "mean_A": 2.77}}, "Cu-O": {"shortest_A": 2.0, "within_2.38_A": {"pairs_per_nm2": 16.7, "mean_A": 2.08}}}, "work_of_separation_J_m2": 1.68, "parted_face": "The faces keep the interface's own arrangement or number of atoms, so they aren't both perfect.", "work_of_adhesion_against_a_perfect_face_J_m2": 1.05, "work_of_parting_one_layer_within_the_wire_J_m2": 2.94, "found_by": "learned potentials' searches over translations and the number of the wire's atoms, with the lowest forms relaxed in r²SCAN. The orientation and termination were chosen, and the interface was kept sharp.", "works_between_the_materials": "They're of this form in a slab with the oxide's far face bare, since a second interface raises them."}, "in_the_perfect_crystal": [{"form": "in place of Cu", "r²SCAN": {"site_without_the_guest": {"neighbours": "12 Cu at a mean 2.53 Å", "Voronoi_volume_A3": 11.4}, "guest_to_neighbours_A": {"Cu": [2.61, 2.61, 2.61, 2.61, 2.61, 2.61, 2.62, 2.62, 2.62, 2.62, 2.62, 2.62]}, "guest_Voronoi_volume_A3": 12.6, "largest_move_of_the_host_A": 0.09, "guest_Bader_charge_e": 1.51}}], "at_the_interface": [{"form": "in place of Cu, 0.3 Å from the plane, towards the Al2O3", "such_places_per_nm2": 4.17, "r²SCAN": {"site_without_the_guest": {"neighbours": "3 O at a mean 2.09 Å, 3 Cu at a mean 2.42 Å and 4 Al at a mean 2.76 Å", "Voronoi_volume_A3": 11.8}, "guest_to_neighbours_A": {"O": [2.0, 2.0, 2.01], "Cu": [2.41, 2.79, 2.83]}, "guest_Voronoi_volume_A3": 12.6, "largest_move_of_the_host_A": 0.29, "guest_Bader_charge_e": 1.83}}, {"form": "in place of Cu, 0.3 Å from the plane, towards the Al2O3 (the tightest site)", "such_places_per_nm2": 1.39, "r²SCAN": {"site_without_the_guest": {"neighbours": "3 O at a mean 2.07 Å, 3 Cu at a mean 2.39 Å and 4 Al at a mean 2.75 Å", "Voronoi_volume_A3": 11.4}, "guest_to_neighbours_A": {"O": [2.0, 2.0, 2.0], "Cu": [2.6, 2.61, 2.62]}, "guest_Voronoi_volume_A3": 12.5, "largest_move_of_the_host_A": 0.19, "guest_Bader_charge_e": 1.83, "segregation_energy_eV": -2.68}}, {"form": "in place of Cu, on the plane (the roomiest site)", "such_places_per_nm2": 1.39, "r²SCAN": {"site_without_the_guest": {"neighbours": "9 Cu at a mean 2.55 Å", "Voronoi_volume_A3": 14.7}, "guest_off_that_site_A": 1.36, "guest_to_neighbours_A": {"O": [2.21, 2.22, 2.22], "Al": [2.85, 2.95, 2.96, 2.96], "Cu": [2.85, 2.86, 2.86, 2.91, 2.91, 2.92, 2.92, 2.92, 2.92]}, "guest_Voronoi_volume_A3": 14.2, "largest_move_of_the_host_A": 0.26, "guest_Bader_charge_e": 1.77, "segregation_energy_eV": -2.35}}, {"form": "off its site, on the plane, with one Cu site left empty 1.9 Å away", "such_places_per_nm2": 4.17, "r²SCAN": {"site_without_the_guest": {"neighbours": "10 Cu at a mean 2.48 Å", "Voronoi_volume_A3": 11.8}, "guest_off_that_site_A": 1.92, "guest_to_neighbours_A": {"O": [2.1, 2.15, 2.2], "Cu": [2.79, 2.87, 2.89, 2.98, 3.02, 3.07, 3.1], "Al": [2.82, 2.92, 2.93, 2.99]}, "guest_Voronoi_volume_A3": 14.5, "largest_move_of_the_host_A": 2.53, "guest_Bader_charge_e": 1.82, "segregation_energy_eV": -2.16}}, {"form": "interstitial, 0.2 Å from the plane, towards the Al2O3", "such_places_per_nm2": 1.39, "r²SCAN": {"nearest_site_of_the_clean_cell_A": 1.66, "guest_to_neighbours_A": {"O": [2.1, 2.1, 2.1], "Cu": [2.37, 2.85, 2.85, 2.86], "Al": [2.88, 2.88, 2.88]}, "guest_Voronoi_volume_A3": 12.5, "largest_move_of_the_host_A": 0.71, "guest_Bader_charge_e": 1.76, "segregation_energy_eV": -1.65}}, {"form": "interstitial, 0.2 Å from the plane, towards the Al2O3", "such_places_per_nm2": 4.17, "r²SCAN": {"nearest_site_of_the_clean_cell_A": 2.12, "guest_to_neighbours_A": {"O": [2.07, 2.1, 2.11], "Cu": [2.49, 2.51, 2.7, 2.82, 2.86], "Al": [2.65, 2.88, 2.9]}, "guest_Voronoi_volume_A3": 11.5, "largest_move_of_the_host_A": 0.39, "guest_Bader_charge_e": 1.72, "segregation_energy_eV": -1.58}}], "cohesion": {"method": "The cell is parted between its two materials by 13 Å of vacuum, with a dipole correction, and relaxed. The change in the work of separation is the guest's energy on the faces less that in its lowest form at the interface (Rice and Wang's measure), so a positive one strengthens it and a negative one embrittles it. This is ideal brittle parting, with no plasticity, and it matters only as far as the guest gathers there. r²SCAN relaxed 3 of the potential's forms on the faces. The two materials stay joined at the cell's second interface.", "lab_check": "This sort missed its lab check, of the sign of a guest's effect on adhesion. With the guest in the lowest form that counted on either face, r²SCAN (in some cases r²SCAN+rVV10) had the right sign in 12 of 13 cases where it lowers a measured adhesion, and in 6 of 11 where it raises one (3 of 11 before we found values on oxides' faces unsound, and stopped counting them). With the guest kept on the wire's face those were 9 of 13 and 9 of 11. Most of the measurements are loose, and a bare face can be far more reactive than a real one.", "doubts": ["Some of these results are doubtful; see the notes after them."], "with_the_guest_on_the_face_of_the_wire": {"form": "in place of Cu, 1.3 Å beneath the outermost plane of the face of Cu, which is only of adatoms, though open to the vacuum", "r²SCAN": {"site_without_the_guest": {"neighbours": "10 Cu at a mean 2.54 Å", "Voronoi_volume_A3": 15.1}, "guest_off_that_site_A": 0.58, "guest_to_neighbours_A": {"Cu": [2.66, 2.67, 2.68, 2.69, 2.71, 2.72, 2.72, 2.85, 2.91, 3.0, 3.01, 3.02]}, "largest_move_of_the_host_A": 0.75, "guest_Bader_charge_e": 1.59, "change_in_work_function_eV": -0.07, "segregation_energy_eV": -0.96}, "at_this_coverage": {"r²SCAN": {"J_m2": 0.42, "percent_of_the_clean_work": 24.9}}}, "with_the_guest_on_the_face_of_the_other_material": "No value is given. In this cell a guest there can trade electrons with the wire, through the second interface, which it couldn't once they were parted. ", "notes_on_the_results": {"doubts": ["Relaxed again without the guest, the host of the form on the Cu ends in another form, 0.35 eV below the clean parted cell in r²SCAN. The guest's energies there count from that host. If it takes that form only once the guest has gone, they're too high by as much.", "So its faces are metastable, and the value of a guest that disturbs them is unsure by up to about 0.6 eV."]}}, "structure": {"about": "The lowest form at the interface, relaxed in r²SCAN, in Å, from the guest outwards. The interface is normal to z.", "cell": [[8.849, 2.19, 0.0], [-6.321, 6.569, 0.0], [0.0, 0.0, 25.072]], "atoms": "Sc 0.00 0.00 0.00; O 1.40 0.39 1.36; O -0.40 -1.39 1.38; O -1.04 1.06 1.36; Cu -0.57 0.30 -2.33; Al -0.01 0.01 2.79; Cu 0.79 -1.92 -1.87; Al 0.66 -2.67 0.65; Cu 2.04 0.32 -1.93; Al 1.97 1.95 0.65; Al -2.67 0.78 0.69; Cu 0.80 2.45 -1.81; Cu -1.73 -1.94 -1.90; O 2.15 -2.19 1.42; O 0.82 2.99 1.45; O -3.01 -0.75 1.45; Cu -3.01 0.25 -1.80; Al 2.53 -0.70 2.34; Al -1.90 -1.82 2.37; Cu -1.78 2.41 -1.91; Al -0.66 2.58 2.37; O 1.15 -1.06 3.60; O 0.34 1.55 3.60; O -1.51 -0.45 3.61; O 3.98 -0.24 1.37; O -2.27 -3.30 1.42; Cu 0.78 1.05 -4.10; Cu 3.31 -1.89 -2.00; Cu -0.51 -1.24 -4.10; O -3.63 1.97 1.45; Cu 1.05 4.30 -0.10; Cu -4.43 -0.94 -0.10; Cu 3.18 -3.25 -0.09; Cu -0.44 -4.07 -2.10; Cu 2.00 -1.14 -4.00; Cu -1.85 1.06 -4.13; O 2.91 0.65 3.60; O -0.92 -2.83 3.61; O -2.02 2.23 3.61; Cu 4.60 0.20 -2.11; Cu -0.52 3.18 -3.97; Cu -3.00 -1.15 -4.03; Al 0.62 -2.54 4.54; Al 1.89 1.84 4.53; Al -2.54 0.75 4.54; Al 3.14 -3.25 2.71; Al 5.03 -1.43 0.67; Al -4.42 -1.07 2.70; Cu 3.29 1.02 -4.05; O 3.51 -1.72 3.61; O -3.28 -2.15 3.62; Cu -4.30 2.47 -1.98; Cu 0.77 -3.36 -4.08; O -0.25 3.93 3.62; O -4.08 0.46 3.64; Cu 2.02 3.20 -4.03; Cu -1.81 -3.37 -4.04; O -5.38 0.00 1.46; O 4.55 -2.93 1.42; Al 2.53 -0.72 4.98; Al -1.90 -1.82 4.99; Al -0.64 2.58 4.98; Al -5.08 1.49 2.41; Cu -5.57 0.26 -1.89; Cu -4.33 1.01 -3.99; Cu -3.06 3.22 -4.03; O 1.48 0.47 5.82; O -1.14 1.07 5.82; O -0.35 -1.50 5.83; Cu 0.72 -0.42 -6.11; Cu 4.54 -1.19 -4.08; Cu -0.54 1.77 -6.12; Cu 5.79 -1.94 -1.90; Cu -1.80 -0.42 -6.12; O 2.01 -2.21 5.83; O 0.92 2.87 5.83; O -2.94 -0.62 5.84; O -4.67 2.85 3.63; Cu 2.01 1.77 -6.11; Cu -0.54 -2.64 -6.12; O -6.22 2.47 1.41; Al 0.00 0.01 6.88; Cu 1.99 -2.60 -6.09; Cu 3.25 -0.42 -6.10; Al 5.05 -1.44 4.54; O 0.22 -3.90 5.83; O 3.28 2.16 5.83; O -3.50 1.78 5.84; Cu -3.10 1.78 -6.11; O 4.08 -0.40 5.83; Al -5.06 1.48 5.00; Cu 0.72 3.94 -6.07; Cu -4.32 -0.42 -6.09; O -6.45 1.14 3.63; Al 1.90 1.84 7.10; Al -2.52 0.75 7.12; Al 0.64 -2.55 7.12; O 4.64 -2.80 5.83; Cu 4.52 -2.62 -6.09; O 0.46 1.38 8.01; O -1.41 -0.28 8.04; O 0.96 -1.08 8.05; Cu -0.56 0.32 -8.17; Al -1.27 -4.37 6.88; Al -4.42 -1.08 6.88; Al 3.16 -3.27 6.89; Al 7.56 -2.18 2.70; Cu 1.97 0.32 -8.16; Cu 0.70 -1.86 -8.17; Cu 5.78 -0.42 -6.10; Cu -5.60 1.76 -6.11; Cu 0.71 2.51 -8.15; Cu -1.83 -1.87 -8.16; O 3.01 0.81 8.01; O -2.18 2.22 8.03; O -0.80 -3.00 8.04; Cu -1.83 2.52 -8.16; Cu -3.09 0.32 -8.17; O 6.44 -1.12 5.84; Al 5.05 -1.44 7.11; O 2.23 3.31 8.01; O 1.75 -3.58 8.03; Cu 3.23 -1.87 -8.15; Al 2.53 -0.71 8.58; O -3.95 0.29 8.05; Al -1.89 -1.81 8.58; Al -0.61 2.57 8.58; O 3.61 -1.89 8.03; Cu -0.57 -4.06 -8.16; Cu 4.50 0.32 -8.15; Cu -4.36 2.52 -8.16; O 5.38 0.03 8.04; Cu -5.61 0.32 -8.16; Al -5.06 1.46 8.58; Cu 5.76 -1.87 -8.15; Cu 0.68 1.06 -10.21; Cu -0.59 -1.12 -10.22; Cu -1.85 1.08 -10.20; O 6.17 -2.45 8.05; Cu 1.94 -1.11 -10.23; Cu -0.67 0.37 10.65; Cu -3.11 -1.13 -10.22; Cu -0.57 3.26 -10.23; Cu 0.69 -3.31 -10.21; Cu 3.22 1.06 -10.21; Cu 0.65 -1.76 10.65; Cu 1.95 3.26 -10.20; Cu -1.84 -3.31 -10.22; Cu 1.95 0.39 10.86; Cu -3.21 0.36 10.65; Cu 0.62 2.52 10.86; Cu -3.11 3.26 -10.22; Cu -4.38 1.06 -10.23; Cu 4.47 -1.13 -10.20; Cu -1.90 2.55 10.80; Cu -1.89 -1.81 10.98; Cu -0.62 -3.96 10.65; Cu 3.19 -1.81 10.80; Cu 4.46 0.35 10.65; Cu -4.43 2.59 10.80; Cu 5.73 -1.85 10.65; Cu -5.71 0.41 10.86; Cu 0.63 -0.37 -12.29; Cu -1.88 -0.33 -12.25; Cu -0.61 1.79 -12.25; Cu 1.93 1.82 -12.21; Cu -0.56 -2.57 -12.26; Cu 3.21 -0.37 -12.25; Cu 1.93 -2.55 -12.27; Cu -3.15 1.81 -12.28; Cu 0.68 4.03 -12.29; Cu -4.38 -0.40 -12.30; Cu 4.47 -2.57 -12.28; Cu 5.69 -0.41 -12.25; Cu -5.67 1.84 -12.25"}, "run_times": ["relaxations with the learned potential PET-MAD, which propose the guest's sites, 3 runs (108 to 175 atoms): 133 to 1,161 s each on 16 vCPUs (AMD EPYC).", "r²SCAN relaxation, 5 runs (108 to 175 atoms): 102 to 394 s each on 8 vCPUs (AMD EPYC, Intel Xeon).", "r²SCAN single point, with a search for lower electronic states, in the DFT code, 2 runs (108 to 175 atoms): 44 to 92 s each on one H200.", "r²SCAN single point, with a search for lower electronic states, in the DFT code, 2 runs (108 to 175 atoms): 780 to 1,011 s each on 16 vCPUs (AMD EPYC, Intel Xeon).", "PBEsol stresses of the perfect crystal, for its lattice, in the DFT code (1 atoms): 4 s on 16 vCPUs (AMD EPYC).", "PBEsol single point, with a search for lower electronic states, in the DFT code, 6 runs (108 to 175 atoms): 25 to 66 s each on one H100.", "PBEsol single point, with a search for lower electronic states, in the DFT code, 3 runs (108 to 175 atoms): 24 to 65 s each on one H200.", "RPBE stresses of the perfect crystal, for its lattice, in the DFT code (1 atoms): 5 s on 16 vCPUs (AMD EPYC).", "RPBE single point, with a search for lower electronic states, in the DFT code, 7 runs (108 to 175 atoms): 34 to 63 s each on one H100.", "RPBE single point, with a search for lower electronic states, in the DFT code, 2 runs (108 to 175 atoms): 30 to 33 s each on one H200.", "r²SCAN relaxation, 7 runs (175 to 176 atoms): 186 to 553 s each on 16 vCPUs (AMD EPYC, AMD EPYC 9755, Intel Xeon).", "r²SCAN relaxation, 8 runs (175 atoms): 14 to 30 s each on one H100.", "r²SCAN single point, with a search for lower electronic states, in the DFT code, 10 runs (175 to 176 atoms): 54 to 97 s each on one H100.", "r²SCAN relaxation (175 atoms): 19 s on one H200."]}